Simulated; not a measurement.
{"formula": "BaVF6", "space_group": "C2/m", "property": "relaxed structure and formation energy", "method": {"name": "r²SCAN+U (U = 1 eV on V)", "program": "dft", "known_error": "On oxides and halides with a U in our tests, it missed measured formation enthalpies by 0.03 eV per atom and volumes by 1% on average. Its competing phases and elements may have used any of our builds. Put on one zero, their energies agreed within 0.13 meV per atom in nine of ten, but about one magnetic run in fifty ended in another state."}, "notes": ["A learned potential took the relaxation's first steps, and DFT finished it. No distortion of lower symmetry was looked for, except any that an order of spins or orbitals brings, so the crystal may be unstable against one.", "The hull is built from a list of measured and predicted phases of these elements, in the same method. Most of those were relaxed by a learned potential and then loosely by DFT, which in a few left the potential's cell as it was.", "The energies of the metals with a U, and of O₂, F₂ and Cl₂, each have a shift that is fitted to measured formation enthalpies.", "In our tests on fluorides of Cr and Co, the method favoured the metal's higher valence by about 0.2 eV per metal atom, which bears on the energy above the hull.", "A label such as F1 counts that element's sites, in the structure's order.", "The formation energy is relative to bcc Ba, V's fitted energy and F₂'s fitted energy.", "In our tests on five chlorides and bromides, the gap in r²SCAN with a U was up to 1.5 eV too narrow. We have tested no fluoride, whose gap may be several eV too narrow.", "r²SCAN+U can choose the wrong magnetic order, or give one to a crystal that really has none.", "A U can give moments to a compound with one d electron that really has none, as it does the metal SrVO₃, and VO₂, whose ions really pair.", "With a U, an order of the d orbitals can distort a crystal far more than it really does."], "caution": "Some of these results are doubtful; see the notes after them.", "structure": {"cell": {"a": 6.439, "b": 7.445, "c": 4.817, "beta": 102.76}, "sites": [["Ba", "2a", 0, 0, 0], ["V", "2d", 0, 0.5, 0.5], ["F", "4i", 0.2284, 0, 0.577], ["F", "8j", 0.0948, 0.326, 0.7683]], "relaxed_in": "r²SCAN+U (U = 1 eV on V)", "before_relaxation": {"source": "a calculated one from the Open Quantum Materials Database", "space_group": "R-3m", "cell": {"a": 7.222, "c": 6.994}, "sites": [["Ba", "3a", 0, 0, 0], ["V", "3b", 0, 0, 0.5], ["F", "18h", 0.1184, 0.8816, 0.6574]]}}, "values": {"formation_energy_eV_per_atom": -3.564, "energy_above_hull_meV_per_atom": 0, "band_gap_eV": 1.33, "gap_is_direct": false, "least_direct_gap_eV": 1.42, "density_g_per_cm3": 4.46, "volume_Å3_per_atom": 14.08, "magnetic_order": "ferromagnetic", "kind_of_order_is_decided_in_this_method": false, "net_moment_μB_per_formula_unit": 1.0, "dimensions_of_bonding": 3, "is_polar": false, "nearest_neighbours_Å": {"V–F": 1.84, "Ba–F": 2.76}, "neighbours": {"Ba": "12 F at 2.76 to 2.91 Å", "V": "6 F (4 at 1.84 and 2 at 1.87 Å) [VF₆ octahedron]", "F1": "1 V at 1.87 Å and 2 Ba at 2.76 and 2.84 Å", "F2": "1 V at 1.84 Å and 2 Ba at 2.79 and 2.91 Å"}, "shortest_distances_of_other_pairs_Å": {"Ba–V": 3.57}, "lowest_mixture_of_other_formulas": [{"formula": "BaV2F12", "space_group": "C2", "share_of_atoms": 0.469, "formation_energy_eV_per_atom": -3.133, "structure_is_by_analogy": true}, {"formula": "BaVF5", "space_group": "P2_12_12_1", "share_of_atoms": 0.438, "formation_energy_eV_per_atom": -3.684, "structure_is_by_analogy": true}, {"formula": "BaF2", "space_group": "Fm-3m", "share_of_atoms": 0.094, "formation_energy_eV_per_atom": -4.197, "structure_is_from": "the Materials Project"}], "energy_above_that_mixture_meV_per_atom": -90}, "notes_on_the_results": {"notes": ["Another state ties with parallel spins, which are shown by convention.", "The lowest orders that were compared lie within 1 meV per magnetic atom of each other, so in this method the crystal would order only below about 10 K, if at all, unless other pairs of spins couple more strongly.", "The crystal's relaxation began in space group R-3m with 8 atoms in the primitive cell, and didn't keep that symmetry.", "Through its 12 F, Ba shares faces with 2 V, edges with 6 Ba, and corners with 6 V. Through its 6 F, V shares faces with 2 Ba, and corners with 6 Ba.", "Another structure of this formula, one built by analogy with a form of BaCrF₆, in space group R-3m, is level with the crystal, and has nearly the same volume.", "The magnetic order is undecided, since the lowest states are too close to rank with confidence.", "The gap depends on the order: in r²SCAN+U and on the same k-points, another state, with opposed spins and no net moment, has a gap that is 0.11 eV wider.", "Occupations of the d shells' natural orbitals, out of 1 for each spin, with U = 1 eV on V: V, majority 0.99, 0.30, 0.28, 0.19 × 2 and minority 0.27, 0.26, 0.16 × 2, 0.12.", "The electrons with a U may settle in several states, and this is the lowest that a search found in this cell. The orbitals with a U have less symmetry than the starting structure, and the atoms were free to follow.", "The band gap is indirect, from the zone-boundary point k = (0, 0, 0.5) to the zone-boundary point k = (0.5, 0.5, −0.5). Both edges of the gap belong to the majority spin. The least direct gap within one spin lies at the zone-boundary point k = (0, 0, 0.5). Here k is in the reciprocal axes of the conventional cell."]}, "run_times": {"relaxation_and_ground_state": ["The learned potential PET-OMat, first guess at the structure, which DFT may not use (8 atoms): 10 s on 4 vCPUs (AMD EPYC).", "r²SCAN+U single point, 16 runs: from 4 s (8 atoms, 54 k-points, light settings) to 17 s (32 atoms, 16 k-points, spin-polarised, light settings) on 4 vCPUs (AMD EPYC), summing to 2.1 min.", "r²SCAN+U single point (16 atoms, 180 k-points, spin-polarised): 22 s on 16 vCPUs (Intel Xeon).", "r²SCAN+U search for the lowest filling of the orbitals, 3 runs (8 atoms, 3×3×3 k-mesh, spin-polarised, light settings): 4 to 23 s each on 4 vCPUs (AMD EPYC), summing to 44 s.", "r²SCAN+U relaxation (8 atoms, 100 k-points, spin-polarised, 6 steps): 19 s on 4 vCPUs (AMD EPYC).", "r²SCAN+U relaxation, 3 runs (8 atoms, spin-polarised): from 12 s (80 k-points, 6 steps) to 13 s (360 k-points, 2 steps) on 16 vCPUs (Intel Xeon), summing to 38 s.", "r²SCAN+U single point with band energies, 3 runs (8 atoms, 360 k-points, spin-polarised): from 14 s (bands at 54 k-points) to 26 s (bands at 178 k-points) on 16 vCPUs (Intel Xeon), summing to 54 s.", "Together these used 44 vCPU-minutes."]}}